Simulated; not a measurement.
{"formula": "SmMoO4F", "space_group": "P2_1/c", "property": "band gap under pressure", "method": {"name": "r²SCAN, from cells of slightly less and more volume with the shape and atoms relaxed, at 0 K", "program": "our DFT code", "known_error": "In our tests of r²SCAN on nine mostly stiff crystals without moments, the gap's dE/d ln V was on average 1.0 eV from the measured one and its dE/dP 7 meV per GPa, though a soft crystal's error per GPa can be many times that; none of those tests used our PAW files with 4f in the core."}, "notes": ["With 4f held in the core, the band edges are those of the other electrons, and the real crystal may have a 4f level between them.", "The remaining notes are on the crystal's structure and ground state.", "Sm is calculated as trivalent, with its 4f electrons held in the core, so their moment and levels are left out. Its PAW file is pslibrary's, regenerated with an added f projector that was set by agreement with VASP.", "Sm's empty 4f level may really lie below the conduction band, and narrow the gap.", "The gap in r²SCAN is usually too narrow, unless a real 4f level lies inside it."], "caution": "Some of these results are doubtful; see the notes after them.", "values": {"gap_slope_with_pressure_meV_per_GPa": 5.5, "gap_slope_with_log_volume_eV": -0.47, "least_direct_gap_slope_with_log_volume_eV": -0.58, "hydrostatic_bulk_modulus_GPa": 84.9}, "structure": {"cell": {"a": 5.283, "b": 12.489, "c": 6.785, "beta": 112.85}, "sites": [["Sm", "4e", 0.1384, 0.0529, 0.2994], ["Mo", "4e", 0.4219, 0.1425, 0.8699], ["O", "4e", 0.1955, 0.0666, 0.9597], ["O", "4e", 0.2686, 0.653, 0.4127], ["O", "4e", 0.3081, 0.227, 0.2923], ["O", "4e", 0.4918, 0.0693, 0.6666], ["F", "4e", 0.0487, 0.5988, 0.9622]], "relaxed_in": "r²SCAN", "starting_structure": "a calculated one from the Materials Project"}, "ground_state": {"method": "r²SCAN", "program": "our DFT code", "energy_above_hull_meV_per_atom": 1, "band_gap_eV": 4.24, "magnetic_order_without_4f_moments": "none"}, "notes_on_the_results": {"notes": ["With 2% less and more volume (steps of 0.02 in ln V), and the shape and atoms relaxed, the pressure changes by +1.76 and −1.63 GPa, which is a bulk modulus of 84.9 GPa. Each 1% of volume changes a by 0.33%, b by 0.33% and c by 0.30%, and the angles too.", "The r²SCAN gap changes by +10 meV when squeezed and by −9 meV when stretched, so dE/d ln V is −0.47 eV and dE/dP is 5.5 meV per GPa.", "The least direct gap changes by +11 meV when squeezed and by −12 meV when stretched, so its dE/d ln V is −0.58 eV and its dE/dP is 6.9 meV per GPa.", "A slope of under 1 eV in the volume is within the method's error, so even its sign is unsure."]}, "run_times": {"this_property": ["Our DFT code, r²SCAN relaxation in a fixed cell, 7 runs (28 atoms, 96 k-points): from 25 s (2 steps) to 53 s (6 steps) on 16 vCPUs (AMD EPYC), summing to 4.3 min.", "Our DFT code, r²SCAN single point with band energies, 3 runs (28 atoms, 24 k-points, bands at 35 k-points): 11 to 13 s each on 16 vCPUs (AMD EPYC), summing to 35 s.", "Together these used 78 vCPU-minutes."]}}